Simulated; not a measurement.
{"formula": "C12H8ClFN4O7", "space_group": "P-1", "property": "band gap", "method": {"name": "HSE06, without phonons or spin–orbit coupling, but for the values that name the coupling", "program": "dft", "known_error": ""}, "notes": ["Coordinates of k are in the reciprocal axes of the conventional cell."], "values": {"band_gap_eV": 2.85, "gap_type": "indirect", "valence_top_at": "zone-boundary point k = (0.5, −0.5, 0)", "conduction_bottom_at": "zone-boundary point k = (0, 0, 0.5)", "least_direct_gap_eV": 2.99, "least_direct_gap_at": "zone-boundary point k = (0, 0.5, 0)", "band_gap_with_spin_orbit_eV": 2.85}, "structure": {"cell": {"a": 4.41, "b": 11.725, "c": 13.208, "alpha": 93, "beta": 89.68, "gamma": 95.74}, "sites": [["C", "2i", 0.0191, 0.3486, 0.2233], ["C", "2i", 0.0452, 0.3069, 0.6276], ["C", "2i", 0.0763, 0.7649, 0.7631], ["C", "2i", 0.0724, 0.2455, 0.7135], ["C", "2i", 0.1122, 0.8563, 0.278], ["C", "2i", 0.1033, 0.5961, 0.855], ["C", "2i", 0.1626, 0.7354, 0.4474], ["C", "2i", 0.2981, 0.8324, 0.8275], ["C", "2i", 0.3204, 0.8987, 0.3523], ["C", "2i", 0.3103, 0.6543, 0.9228], ["C", "2i", 0.3459, 0.8371, 0.4382], ["C", "2i", 0.4019, 0.768, 0.9087], ["H", "2i", 0.0271, 0.8705, 0.1259], ["H", "2i", 0.0965, 0.0239, 0.8031], ["H", "2i", 0.1845, 0.3946, 0.2745], ["H", "2i", 0.2349, 0.2774, 0.7721], ["H", "2i", 0.2789, 0.9753, 0.1748], ["H", "2i", 0.399, 0.6124, 0.9858], ["H", "2i", 0.4627, 0.9783, 0.3433], ["H", "2i", 0.5078, 0.8656, 0.4979], ["O", "2i", 0.0712, 0.9029, 0.6447], ["O", "2i", 0.15, 0.4238, 0.9255], ["O", "2i", 0.1961, 0.1009, 0.0407], ["O", "2i", 0.2299, 0.5644, 0.1759], ["O", "2i", 0.3064, 0.2298, 0.3532], ["O", "2i", 0.377, 0.9376, 0.8198], ["O", "2i", 0.4417, 0.1993, 0.9265], ["N", "2i", 0.0016, 0.4773, 0.8687], ["N", "2i", 0.0612, 0.1837, 0.3206], ["N", "2i", 0.0807, 0.9227, 0.1889], ["N", "2i", 0.3997, 0.1733, 0.0152], ["Cl", "2i", 0.262, 0.4353, 0.6128], ["F", "2i", 0.1863, 0.6755, 0.5298]], "relaxed_in": "r²SCAN+rVV10", "starting_structure": "a measured one from the Crystallography Open Database"}, "ground_state": {"method": "r²SCAN+rVV10", "program": "dft", "energy_above_hull_meV_per_atom": 522, "band_gap_eV": 2.03, "magnetic_order": "none"}, "notes_on_the_results": {"notes": ["Spin–orbit coupling doesn't change the gap in r²SCAN on this structure, and so is taken not to change HSE06's.", "The remaining notes are on the crystal's structure and ground state.", "Its volume ends 5% smaller than in the measured structure from which it began. The calculation leaves out thermal and zero-point expansion."]}, "run_times": {"this_property": ["HSE06 single point with band energies (66 atoms, 12 k-points, bands at 5 k-points): 53 s on 32 vCPUs (Intel Xeon).", "r²SCAN single point, 2 runs (66 atoms): 6 s (16 k-points) and 40 s (64 k-points) on 16 vCPUs.", "r²SCAN single point with band energies, 2 runs (66 atoms, 16 k-points): 15 s (bands at 52 k-points) and 16 s (bands at 73 k-points) on 16 vCPUs (AMD EPYC).", "r²SCAN+SOC single point with band energies (66 atoms, 16 k-points, with a search for the band edges over many further k-points): 39 s on 16 vCPUs (Intel Xeon).", "Together these used 59 vCPU-minutes.", "Of these, the runs added for a study of the band edges with spin–orbit coupling (methods run: r²SCAN, r²SCAN+SOC) used 31 vCPU-minutes.", "A calculation may also rest on runs that weren't added for it."]}}